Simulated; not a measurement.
{"formula": "Ca2Mg(CO3)3", "space_group": "P31c", "property": "phonon spectrum", "method": {"name": "harmonic phonons by finite displacements in r²SCAN", "program": "The DFT code for the forces and phonopy 4.13 for the interpolation, with our own scripts for the force constants and sums", "known_error": "In our tests of r²SCAN on insulators without moments, the highest optical frequency at Γ, without any longitudinal shift, was typically 1.3% from the measured one (91 crystals) and the entropy at 298 K 1.2% (62), with nine in ten within about 6 and 4%, but one soft polar mode was 30% too low."}, "notes": ["The force constants are from frozen waves at 4 distinct wavevectors, on a superlattice that is at least 9 Å across.", "The LO–TO splitting is from Born charges and ε∞ found by perturbation theory with r²SCAN.", "The optical frequencies at Γ are without the shift of the longitudinal modes.", "On a superlattice under 10 Å across the displacements may be off by 5% or more, since it has few of the long waves on which they rest.", "The sums over the modes are given whether or not the crystal survives to each temperature, and leave out anharmonicity and thermal expansion.", "An instability between the calculated wavevectors could be missed, as could a weak one to a uniform strain.", "The Debye temperature is that of a Debye spectrum with the same mean frequency, and can lie far from the usual one, which rests on the sound waves.", "The dispersion's lines are in the reciprocal axes of the conventional cell, and run from Γ up to the wave that doubles the primitive cell. A point with * is interpolated, which is least sure for the lowest branches, and can make a real mode imaginary. At ζ = 0 the longitudinal modes have their shift for that direction. On a superlattice under 10 Å across, a low mode with * can be off by half or more, as one was in our test of HfVGe.", "The remaining notes are on the crystal's structure and ground state.", "The gap in r²SCAN is typically 20 to 30% too narrow, by our tests."], "structure": {"cell": {"a": 4.843, "c": 16.598}, "sites": [["Ca", "2a", 0, 0, 0], ["Ca", "2b", "1/3", "2/3", 0.1816], ["Mg", "2b", "1/3", "2/3", 0.8394], ["C", "2a", 0, 0, 0.2667], ["C", "2b", "1/3", "2/3", 0.4115], ["C", "2b", "1/3", "2/3", 0.5936], ["O", "6c", 0.0389, 0.2827, 0.7657], ["O", "6c", 0.0516, 0.6305, 0.4129], ["O", "6c", 0.0725, 0.6752, 0.5933]], "relaxed_in": "r²SCAN", "starting_structure": "a calculated one from the Materials Project"}, "values": {"has_imaginary_modes": false, "highest_frequency_cm-1": 1581, "optical_frequencies_at_gamma_cm-1": [36, 36, 75, 75, 85, 85, 120, 124, 124, 128, 129, 143, 143, 153, 153, 164, 173, 173, 187, 203, 203, 205, 205, 211, 212, 220, 238, 238, 248, 251, 251, 266, 280, 280, 285, 285, 314, 314, 318, 318, 319, 327, 344, 355, 355, 357, 357, 375, 408, 409, 439, 712, 712, 712, 712, 720, 720, 720, 720, 723, 723, 724, 724, 859, 871, 873, 877, 887, 889, 1099, 1099, 1101, 1101, 1105, 1105, 1420, 1420, 1420, 1420, 1438, 1438, 1439, 1439, 1451, 1451, 1452, 1452], "highest_longitudinal_frequency_at_gamma_cm-1": 1581, "frequencies_at_zone_boundary_cm-1": {"A": [24, 24, 24, 24, 64, 64, 80, 80, 80, 80, 132, 132, 132, 132, 162, 162, 166, 166, 166, 166, 173, 173, 204, 204, 204, 204, 213, 213, 226, 226, 244, 244, 244, 244, 283, 283, 283, 283, 295, 295, 316, 316, 316, 316, 356, 356, 356, 356, 361, 361, 404, 404, 440, 440, 712, 712, 712, 712, 720, 720, 720, 720, 724, 724, 724, 724, 871, 871, 879, 879, 888, 888, 1099, 1099, 1101, 1101, 1105, 1105, 1420, 1420, 1420, 1420, 1439, 1439, 1439, 1439, 1452, 1452, 1452, 1452], "M": [68, 76, 78, 86, 109, 111, 113, 117, 133, 140, 145, 149, 162, 164, 166, 171, 174, 174, 181, 191, 191, 197, 207, 211, 213, 220, 226, 227, 237, 249, 250, 251, 265, 268, 279, 288, 291, 296, 297, 304, 308, 312, 317, 317, 323, 328, 337, 340, 353, 354, 361, 362, 382, 387, 701, 701, 708, 708, 710, 711, 712, 713, 721, 722, 724, 725, 861, 861, 866, 866, 883, 883, 1098, 1098, 1100, 1100, 1103, 1103, 1427, 1435, 1450, 1455, 1463, 1474, 1482, 1488, 1498, 1528, 1549, 1561], "L": [78, 78, 81, 81, 103, 103, 114, 114, 140, 140, 151, 151, 161, 161, 167, 167, 175, 175, 186, 186, 194, 194, 212, 212, 215, 215, 224, 224, 244, 244, 251, 251, 266, 266, 283, 283, 294, 294, 300, 300, 312, 312, 316, 316, 324, 324, 339, 339, 353, 353, 361, 361, 385, 385, 701, 701, 708, 708, 710, 710, 712, 712, 722, 722, 725, 725, 861, 861, 866, 866, 883, 883, 1098, 1098, 1100, 1100, 1103, 1103, 1430, 1430, 1455, 1455, 1465, 1465, 1483, 1483, 1515, 1515, 1556, 1556]}, "dispersion_cm-1": {"(ζ, 0, 0)": {"ζ = 0": [0, 0, 0, 36, 37, 75, 75, 85, 85, 120, 124, 124, 128, 129, 143, 152, 153, 157, 164, 173, 174, 187, 203, 204, 205, 211, 211, 212, 220, 238, 240, 248, 251, 261, 266, 280, 281, 285, 293, 314, 314, 318, 319, 320, 327, 344, 355, 356, 357, 375, 408, 409, 436, 439, 712, 712, 712, 713, 720, 720, 720, 720, 723, 723, 723, 725, 859, 871, 873, 877, 887, 889, 1099, 1099, 1101, 1101, 1105, 1105, 1420, 1420, 1420, 1422, 1438, 1438, 1439, 1450, 1451, 1452, 1452, 1581], "ζ = 1/4*": [41, 70, 72, 90, 97, 103, 104, 111, 120, 126, 129, 133, 135, 145, 149, 153, 168, 170, 173, 179, 186, 195, 202, 203, 207, 210, 220, 226, 228, 230, 248, 252, 258, 271, 277, 280, 283, 289, 300, 303, 311, 315, 319, 324, 333, 337, 347, 348, 358, 361, 377, 380, 402, 415, 707, 707, 711, 712, 713, 713, 719, 719, 720, 722, 723, 725, 860, 864, 868, 868, 883, 884, 1097, 1098, 1100, 1100, 1103, 1104, 1422, 1430, 1439, 1443, 1453, 1458, 1463, 1472, 1478, 1505, 1523, 1573], "ζ = 1/2": [68, 76, 78, 86, 109, 111, 113, 117, 133, 140, 145, 149, 162, 164, 166, 171, 174, 174, 181, 191, 191, 197, 207, 211, 213, 220, 226, 227, 237, 249, 250, 251, 265, 268, 279, 288, 291, 296, 297, 304, 308, 312, 317, 317, 323, 328, 337, 340, 353, 354, 361, 362, 382, 387, 701, 701, 708, 708, 710, 711, 712, 713, 721, 722, 724, 725, 861, 861, 866, 866, 883, 883, 1098, 1098, 1100, 1100, 1103, 1103, 1427, 1435, 1450, 1455, 1463, 1474, 1482, 1488, 1498, 1528, 1549, 1561]}, "(ζ, ζ, 0)": {"ζ = 0": [0, 0, 0, 36, 37, 75, 75, 85, 85, 120, 124, 124, 128, 129, 143, 152, 153, 157, 164, 173, 174, 187, 203, 204, 205, 211, 211, 212, 220, 238, 240, 248, 251, 261, 266, 280, 281, 285, 293, 314, 314, 318, 319, 320, 327, 344, 355, 356, 357, 375, 408, 409, 436, 439, 712, 712, 712, 713, 720, 720, 720, 720, 723, 723, 723, 725, 859, 871, 873, 877, 887, 889, 1099, 1099, 1101, 1101, 1105, 1105, 1420, 1420, 1420, 1422, 1438, 1438, 1439, 1450, 1451, 1452, 1452, 1581], "ζ = 1/3*": [75, 75, 99, 107, 107, 124, 127, 127, 144, 145, 149, 149, 158, 162, 162, 171, 182, 182, 196, 196, 205, 206, 206, 207, 212, 218, 220, 220, 237, 237, 257, 257, 270, 272, 272, 280, 293, 293, 301, 301, 301, 302, 321, 321, 325, 326, 334, 334, 359, 359, 361, 364, 364, 364, 704, 704, 704, 704, 713, 713, 714, 715, 716, 716, 718, 718, 861, 861, 866, 866, 883, 883, 1098, 1098, 1102, 1102, 1103, 1103, 1445, 1445, 1454, 1460, 1468, 1468, 1503, 1503, 1505, 1511, 1540, 1540], "ζ = 1/2": [68, 76, 78, 86, 109, 111, 113, 117, 133, 140, 145, 149, 162, 164, 166, 171, 174, 174, 181, 191, 191, 197, 207, 211, 213, 220, 226, 227, 237, 249, 250, 251, 265, 268, 279, 288, 291, 296, 297, 304, 308, 312, 317, 317, 323, 328, 337, 340, 353, 354, 361, 362, 382, 387, 701, 701, 708, 708, 710, 711, 712, 713, 721, 722, 724, 725, 861, 861, 866, 866, 883, 883, 1098, 1098, 1100, 1100, 1103, 1103, 1427, 1435, 1450, 1455, 1463, 1474, 1482, 1488, 1498, 1528, 1549, 1561]}, "(0, 0, ζ)": {"ζ = 0": [0, 0, 0, 36, 36, 75, 75, 85, 85, 120, 124, 124, 129, 143, 143, 153, 153, 161, 164, 173, 173, 191, 203, 203, 205, 205, 211, 212, 220, 238, 238, 248, 251, 251, 266, 280, 280, 285, 285, 314, 314, 318, 318, 319, 344, 355, 355, 357, 357, 374, 397, 409, 439, 441, 712, 712, 712, 712, 720, 720, 720, 720, 723, 723, 723, 723, 870, 873, 877, 882, 887, 889, 1099, 1099, 1101, 1101, 1105, 1105, 1420, 1420, 1420, 1420, 1438, 1438, 1439, 1439, 1451, 1451, 1452, 1452], "ζ = 1/4*": [13, 13, 32, 33, 33, 77, 77, 83, 83, 95, 126, 126, 138, 138, 150, 158, 158, 161, 164, 171, 171, 187, 203, 203, 205, 205, 212, 213, 221, 237, 240, 240, 249, 249, 278, 281, 281, 284, 284, 311, 315, 315, 317, 317, 351, 355, 355, 356, 356, 370, 400, 407, 439, 440, 712, 712, 712, 712, 720, 720, 720, 720, 723, 723, 723, 723, 871, 873, 878, 881, 888, 889, 1099, 1099, 1101, 1101, 1105, 1105, 1420, 1420, 1420, 1420, 1438, 1438, 1439, 1439, 1452, 1452, 1452, 1452], "ζ = 1/2": [24, 24, 24, 24, 64, 64, 80, 80, 80, 80, 132, 132, 132, 132, 162, 162, 166, 166, 166, 166, 173, 173, 204, 204, 204, 204, 213, 213, 226, 226, 244, 244, 244, 244, 283, 283, 283, 283, 295, 295, 316, 316, 316, 316, 356, 356, 356, 356, 361, 361, 404, 404, 440, 440, 712, 712, 712, 712, 720, 720, 720, 720, 724, 724, 724, 724, 871, 871, 879, 879, 888, 888, 1099, 1099, 1101, 1101, 1105, 1105, 1420, 1420, 1420, 1420, 1439, 1439, 1439, 1439, 1452, 1452, 1452, 1452]}}, "density_of_states": {"bin_width_cm-1": 100, "percent_of_modes": [5, 19, 19, 16, 1, 0, 0, 13, 7, 0, 3, 4, 0, 0, 10, 4]}, "mean_frequency_cm-1": 561, "mean_frequency_by_element_cm-1": {"Ca": 211, "Mg": 315, "C": 1020, "O": 513}, "debye_temperature_of_the_mean_frequency_K": 1076, "widest_gap_cm-1": 314, "branch_groups": [{"branches": 54, "range_cm-1": [0, 441], "kinetic_energy_percent": {"O": 60, "Ca": 22, "Mg": 11}}, {"branches": 12, "range_cm-1": [701, 725], "kinetic_energy_percent": {"O": 92}}, {"branches": 6, "range_cm-1": [859, 889], "kinetic_energy_percent": {"C": 77, "O": 22}}, {"branches": 6, "range_cm-1": [1097, 1105], "kinetic_energy_percent": {"O": 100}}, {"branches": 12, "range_cm-1": [1419, 1581], "kinetic_energy_percent": {"C": 73, "O": 27}}], "zero_point_energy_meV_per_atom": 104.3, "vibrational_free_energy_meV_per_atom": {"50 K": 104, "100 K": 103, "200 K": 95, "298 K": 81, "600 K": 8, "1000 K": -138}, "vibrational_entropy_J_per_K_mol_atoms": {"50 K": 1.0, "100 K": 4.1, "200 K": 10.9, "298 K": 16.5, "600 K": 29.2, "1000 K": 40.4}, "isochoric_heat_capacity_J_per_K_mol_atoms": {"50 K": 2.4, "100 K": 7.0, "200 K": 12.5, "298 K": 15.5, "600 K": 20.6, "1000 K": 23.0}, "isochoric_specific_heat_at_298_K_J_per_g_K": 0.819, "mean_on_site_force_constant_N_per_m": {"Ca": 127, "Mg": 159, "C": 912, "O": 400}, "rms_displacement_along_one_axis_at_298_K_Å": {"Ca": 0.095, "Mg": 0.087, "C": 0.089, "O": 0.113}, "rms_displacement_along_one_axis_at_0_K_Å": {"Ca": 0.05, "Mg": 0.052, "C": 0.052, "O": 0.063}, "rms_displacement_by_axis_at_298_K_Å": {"Ca": {"c": 0.095, "perpendicular to c": 0.094}, "Mg": {"c": 0.096, "perpendicular to c": 0.083}, "C": {"c": 0.096, "perpendicular to c": 0.086}, "O": {"c": 0.13, "perpendicular to c": 0.104}}}, "ground_state": {"method": "r²SCAN", "program": "dft", "energy_above_hull_meV_per_atom": 12, "magnetic_order": "none"}, "notes_on_the_results": {"notes": ["The zone's boundary is listed only where a wave doubles the cell. The softest mode there has 55% of its kinetic energy on O, 24% on Ca and 13% on C, and moves the atoms mostly perpendicular to c."]}, "run_times": {"this_property": ["r²SCAN single point (30 atoms, 72 k-points): 28 s on 4 vCPUs (AMD EPYC).", "r²SCAN single point, 136 runs: from 11 s (30 atoms, 72 k-points) to 39 s (60 atoms, 36 k-points) on 16 vCPUs, summing to 55 min.", "r²SCAN DFPT permittivity and Born charges with their ground state (30 atoms, 48 k-points, further k-points of its own for the field's response): 16 s on 16 vCPUs (AMD EPYC).", "phonopy, phonon spectrum and thermal properties from given force constants (30 atoms): 9 s on 4 vCPUs (AMD EPYC).", "phonopy, phonon density of states from given force constants (30 atoms): 4 s on 4 vCPUs (AMD EPYC).", "phonopy, phonon dispersion from given force constants (30 atoms): 2 s on 4 vCPUs (AMD EPYC).", "Together these used 15 vCPU-hours."]}}